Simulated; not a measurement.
{"formula": "SmTe", "space_group": "Fm-3m", "property": "formation and cohesive energy", "units": {"formation energy": "eV per atom"}, "notes": ["The measured volume is a single paper's, mostly at room temperature, and other papers' can differ from it by 1 or 2%.", "These energies are for 0 K, without zero-point motion, and without spin–orbit coupling unless their method names it.", "The starting structure is a measured one from the Crystallography Open Database, with 2 atoms in the primitive cell.", "Our PAW files hold the 4f electrons of Sm in the core, as those of a trivalent ion, so its 4f moments and levels are left out unless a method treats that shell by name. The crystal may really hold Sm²⁺, and values for the trivalent ion would then be far off through no fault of the functionals.", "A method without structure_from relaxed the crystal itself. Its time sums all of its runs on this crystal, with any search of magnetic orders. A method with structure_from starts from that ground state, whose runs its time leaves out, and so does one with relaxed_again_from, which then relaxes the crystal by its own method. Runs on elements and free atoms, which many crystals share, are mostly left out too. Machines differ, so like runs' times can differ severalfold. K-points are counted before symmetry."], "calculated": {"the local density approximation": [], "GGAs": [], "GGAs with dispersion forces": [], "meta-GGAs": [], "hybrid functionals": []}, "without_a_value": [{"methods": ["HSE06 in VASP"], "why": "Our set-up doesn't run it."}, {"methods": ["r²SCAN in ABINIT"], "why": "Our set-up doesn't run it."}]}